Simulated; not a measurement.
{"material": "A free film of polar orthorhombic (Pca2₁) ZrO2 with (010) faces, 6 layers of cations thick, at -3% biaxial strain, bare", "series": ["A free film of polar orthorhombic (Pca2₁) ZrO2 with (010) faces, 6 layers of cations thick, bare. What changes is the strain.", "A free film of a compound in the phase polar orthorhombic (Pca2₁) with (010) faces, 6 layers of cations thick, at -3% biaxial strain, bare. What changes is the compound.", "A free film of ZrO2 with faces that come from the fluorite cube's {100}, 6 layers of cations thick, at -3% biaxial strain, bare. What changes is the phase and its face."], "method": "Plane-wave PAW DFT in VASP 6.6.1, with static nuclei and a 600 eV cutoff, on a neutral periodic film of Zr12O24 with 14 Å of vacuum and a dipole correction. It was cut from the crystal's r²SCAN+rVV10 structure (indexed on a cell of 5.273, 5.062 and 5.085 Å at 90.0°, 90.0° and 90.0°), with a face of 4.932 × 5.115 Å at 90.0°. Energies are on a 2×2 k-mesh that is shifted off Γ. Levels are on a 2×2 one with Γ, which can miss a band's edge, and so are HSE06's energies, as differences from r²SCAN+rVV10's. One-shot HSE06 is HSE06's energy and levels on r²SCAN+rVV10's orbitals, without self-consistency. There is no vibrational energy, substrate or electrode. The learned potential PET-MAD, with an electrostatic term of ours, relaxed 149 arrangements of a face on 1 cut between the layers of cations, with the inside held, and then 34 whole films. It also relaxed 47 starts made from the forms that like films take at another thickness or strain, in a smaller cell or in a like compound. This film comes from such a start. With steps from PET-MAD, r²SCAN+rVV10 relaxed 9 structures, and this is the lowest that keeps the phase. The others ended +0.03, +0.47, +0.53, +0.53, +0.64, +0.64, -1.26 and -1.31 eV from it. No larger cell was searched, and no other phase unless this film or a like one fell into it. Every atom was free, with no symmetry. The other functionals' values are single points on that structure and on its crystal's. By our own marks, a film keeps its phase if at most a twentieth of its middle layers' bonds break, as few are new, and as vectors they lie within 0.35 Å of the crystal's on average. A bond that moves by over 1.2 Å counts as broken.", "known_errors": ["r²SCAN+rVV10's bare surface energies, as means over Wulff shapes, against 17 measured on oxides, nearly all by calorimetry on powders: 28% off on average (our mark is 25%), and 7 are too large in size; the changes between them are 79% off (mark 50%), and 37 of 49 go the right way. This missed our marks. The measurements disagree too: monoclinic ZrO2 has 3.45 J/m² by its heat of solution (Radha et al., 2009), and 1.93 by that of adsorbing water (Drazin and Castro, 2015).", "r²SCAN+rVV10's shifts of the outer atoms, against 18 from diffraction on TiO2, Al2O3, MgO and ZnO: 64% off on average (our mark is 40%), and 12 are too large in size; 16 of 18 have the right sign. This missed our marks.", "The crystals' ionisation energies in HSE06, one-shot or self-consistent, against 9 from photoemission on oxides and GaN: 7% off on average (our mark is 10%), and 3 are too large in size; the changes between them are 71% off (mark 50%), and 24 of 27 go the right way. This missed our marks.", "A search with twice the effort, from another seed, found a lower form, by over 0.02 J/m², in 0 of 40 bare films that keep their phase. The largest gain was 0.00 J/m², or 0% of their mean surface energy.", "The records give the forms so found, but a film with no such start may have missed as much.", "In PBEsol, Quantum ESPRESSO's energies for each area differ from VASP's by 1.1% on average, in 82 of our bare films.", "On average over the 319 of our bare ZrO2 films that had both, one-shot HSE06 differs from self-consistent HSE06 by 0.2% in the energy for each area, +0.05 eV (+0.6%) in the ionisation energy and +0.12 eV (+2.4%) in the gap."], "doubts": ["Some of these results are doubtful; see the notes after them."], "thickness_at_the_crystal's_density_nm": 1.55, "r²SCAN+rVV10_phase": "Of the 44 bonds that its middle has as cut, it has broken 2, and it has made 0 new. As vectors they lie 0.29 Å from the crystal's. The coordination there is 6.3. So it passes our marks. It is only metastable, as another film that was found lies 1.31 eV a cell (109 meV per cation) lower in r²SCAN+rVV10, at the same lattice. Of the 40 bonds that that one's middle has as cut, it has broken 14, and it has made 2 new. As vectors they lie 0.97 Å from the crystal's. The coordination there is 6.5. So it has left its phase, as it was cut. Of the compound's crystals that we calculated, each turned and strained to fit, the nearest to its middle is polar orthorhombic (Pca2₁), with the atoms a root-mean-square 0.07 Å off, and the next is non-polar orthorhombic (Pbcn), at 0.31 Å. So it may be the same phase turned or shifted.", "energies": {"about": "The film's energy over that of its crystal under the same strain, for the area of its two faces, so it's their mean.", "excess_energy_J_per_m2": {"r²SCAN+rVV10": 1.981, "r²SCAN": 1.692, "PBEsol": 1.67, "LDA": 2.016, "one-shot HSE06": 1.586, "HSE06": 1.585, "spread_as_percent_of_the_main_value": 22}, "the_compound's_usual_phase": "monoclinic (P2₁/c)", "the_film's_energy_over_that_phase's_crystal_meV_per_cation": {"r²SCAN+rVV10": 631.8, "r²SCAN": 584.4, "PBEsol": 551.7, "LDA": 594.1, "one-shot HSE06": 553.6, "HSE06": 553.8}, "its_own_crystal's_part_of_that_meV_per_cation": {"r²SCAN+rVV10": 111.9, "r²SCAN": 140.4, "PBEsol": 113.4, "LDA": 65.0, "one-shot HSE06": 137.3, "HSE06": 137.8}}, "r²SCAN+rVV10_stress": {"about": "The film's stress beyond its crystal's, as the mean of its two faces. It's positive where a face would shrink, and x is along the cell's first axis.", "excess_stress_N_per_m": {"xx": 2.75, "yy": 7.05, "xy": 0.01}, "the_crystal's_own_GPa": {"xx": -11.55, "yy": -12.65, "xy": 0.02}}, "r²SCAN+rVV10_polarisation": {"cations'_mean_shift_against_the_anions_along_x_y_and_the_normal_A": {"in_the_crystal": [-0.329, 0.0, 0.0], "in_the_film's_middle": [-0.268, 0.001, 0.0]}, "about_that_shift": "The film's is the crystal's, plus the mean change in each middle cation's offset from the centre of the 8 anions that are its nearest in the unstrained crystal.", "that_shift_in_the_middle_along_the_crystal's_as_percent_of_it": 81}, "levels_eV": {"the_top's_vacuum_over_the_bottom's": {"r²SCAN+rVV10": 0.01, "r²SCAN": 0.01, "PBEsol": 0.0, "LDA": 0.0, "HSE06": 0.01}, "about_the_edges": "Against the vacuum beside each face. The film's own edges are its last filled and first empty levels, wherever in the film they lie. The crystal's edges are those of the bulk, placed by the mean potential at the middle layers' cations, so they leave out surface states and confinement.", "the_film's_own_edges": {"r²SCAN+rVV10": {"top": {"ionisation_energy": 7.69, "electron_affinity": 3.68}, "bottom": {"ionisation_energy": 7.69, "electron_affinity": 3.68}, "gap": 4.01}, "one-shot HSE06": {"top": {"ionisation_energy": 8.46, "electron_affinity": 3.24}, "bottom": {"ionisation_energy": 8.45, "electron_affinity": 3.23}, "gap": 5.22}, "HSE06": {"top": {"ionisation_energy": 8.42, "electron_affinity": 3.31}, "bottom": {"ionisation_energy": 8.42, "electron_affinity": 3.31}, "gap": 5.11}}, "the_crystal's_edges": {"r²SCAN+rVV10": {"top": {"ionisation_energy": 7.67, "electron_affinity": 3.13}, "bottom": {"ionisation_energy": 7.66, "electron_affinity": 3.13}, "gap": 4.54}, "one-shot HSE06": {"top": {"ionisation_energy": 8.42, "electron_affinity": 2.67}, "bottom": {"ionisation_energy": 8.41, "electron_affinity": 2.66}, "gap": 5.76}, "HSE06": {"top": {"ionisation_energy": 8.41, "electron_affinity": 2.74}, "bottom": {"ionisation_energy": 8.4, "electron_affinity": 2.73}, "gap": 5.67}}}, "r²SCAN+rVV10_structure": {"about": "Coordinations are Hoppe's effective ones, with their weighted bond lengths. An anion's charge is Bader's, with its hydrogens'. A face's anions are those down to 1.2 Å under its outer layer of cations.", "space_group_within_0.05_A": "P2_1", "its_cut_leaves_two_like_faces": true, "the_crystal": {"coordination": 6.9, "bond_A": 2.131, "bader_charge_e": 2.68, "anions": ["4 O on 3 cations at 2.11 Å, -1.34 e", "4 O on 4 cations at 2.16 Å, -1.34 e"]}, "layers_of_cations_from_the_top": {"coordination": [4.9, 6.4, 6.3, 6.3, 6.4, 4.9], "bond_A": [2.056, 2.124, 2.114, 2.114, 2.124, 2.056], "bader_charge_e": [2.6, 2.67, 2.67, 2.67, 2.67, 2.6]}, "spacings_between_them_A": [2.677, 2.585, 2.736, 2.586, 2.677], "their_changes_from_the_crystal's_percent": [-2.9, 7.0, -0.7, 7.0, -2.9], "each_face's_anions_and_any_foreign_ones_inside": {"top": ["2 O on 2 cations at 2.02 Å, -1.27 e", "1 O on 3 cations at 2.09 Å, -1.32 e", "1 O on 4 cations at 2.22 Å, -1.35 e"], "bottom": ["2 O on 2 cations at 2.02 Å, -1.27 e", "1 O on 3 cations at 2.09 Å, -1.32 e", "1 O on 4 cations at 2.22 Å, -1.35 e"]}, "cell_A": [[4.932, 0.0, 0.0], [0.0, 5.115, 0.0], [0.0, 0.0, 29.3]], "fractional_positions": {"O": "0.4746 0.2978 0.7615; 0.9757 0.7765 0.7561; 0.9465 0.2417 0.6967; 0.4560 0.7900 0.6910; 0.4543 0.2859 0.6730; 0.9372 0.7305 0.6634; 0.0061 0.2388 0.6003; 0.5185 0.7936 0.5957; 0.4956 0.3003 0.5885; 0.0394 0.7327 0.5744; 0.6476 0.1132 0.5157; 0.1149 0.3551 0.5107; 0.6148 0.6358 0.4893; 0.1474 0.8777 0.4843; 0.5384 0.2579 0.4256; 0.9948 0.6898 0.4115; 0.0174 0.1965 0.4043; 0.5053 0.7517 0.3997; 0.4366 0.2590 0.3365; 0.9531 0.7042 0.3270; 0.9550 0.2001 0.3090; 0.4452 0.7479 0.3034; 0.4743 0.2133 0.2439; 0.9730 0.6924 0.2385", "Zr": "0.2364 0.0470 0.7289; 0.7213 0.5358 0.7237; 0.7207 0.0469 0.6390; 0.2484 0.5491 0.6308; 0.7679 0.4792 0.5468; 0.2695 0.0275 0.5466; 0.7691 0.9633 0.4534; 0.2676 0.5118 0.4532; 0.7472 0.4411 0.3692; 0.2195 0.9431 0.3610; 0.2198 0.4542 0.2762; 0.7348 0.9431 0.2712"}}, "notes_on_the_results": {"doubts": ["Any faces with which it leaves its phase are passed over, so its faces needn't be those that it has at other thicknesses.", "It lies on another cut of the crystal than the one that breaks the fewest bonds, on which it ended higher or left its phase. Like films may lie on either cut, and a difference between them can be mainly due to that.", "Though it passes our marks, it may lie between the polar and antipolar phases, so its energy and stress aren't counted as its faces' own.", "No barrier towards the lower film was calculated, so this one may only rest on a shoulder on the way there."]}, "run_times": ["a crystal's r²SCAN+rVV10 relaxation in VASP, with steps from PET-MAD, 10 runs (12 to 24 atoms): 274 to 1,537 s each on 16 vCPUs (AMD EPYC, Intel Xeon).", "a crystal's r²SCAN+rVV10 relaxation in VASP, with steps from PET-MAD, 3 runs (12 atoms): 330 to 721 s each on 8 vCPUs (AMD EPYC, Intel Xeon).", "a search of the faces with the learned potential PET-MAD, 2 runs (36 atoms): 109 to 276 s each on 16 vCPUs (AMD EPYC).", "a film's r²SCAN+rVV10 relaxation in VASP, with steps from PET-MAD, 9 runs (36 atoms): 347 to 2,068 s each on 16 vCPUs (AMD EPYC, Intel Xeon).", "relaxations with the learned potential PET-MAD, 7 runs (36 atoms): 39 to 62 s each on 8 vCPUs (AMD EPYC, Intel Xeon).", "a film's single points in VASP, in r²SCAN+rVV10, r²SCAN, PBEsol and the LDA, with Bader's charges by critic2 (36 atoms): 507 s on 16 vCPUs (AMD EPYC).", "a film's one-shot HSE06 single point in VASP, after one in r²SCAN+rVV10 (36 atoms): 255 s on 16 vCPUs (AMD EPYC).", "a film's HSE06 single point in VASP, after one in r²SCAN+rVV10 (36 atoms): 1,679 s on 32 vCPUs (Intel Xeon).", "a crystal's single points in VASP, in r²SCAN+rVV10, r²SCAN, PBEsol and the LDA, with Bader's charges by critic2, 2 runs (12 atoms): 230 to 241 s each on 8 vCPUs (AMD EPYC).", "a crystal's one-shot HSE06 single point in VASP, after one in r²SCAN+rVV10, 4 runs (12 atoms): 86 to 197 s each on 8 vCPUs (AMD EPYC).", "a crystal's HSE06 single point in VASP, after one in r²SCAN+rVV10, 2 runs (12 atoms): 710 to 917 s each on 16 vCPUs (AMD EPYC, Intel Xeon).", "a crystal's single points in VASP, in r²SCAN+rVV10, r²SCAN, PBEsol and the LDA, with Bader's charges by critic2, 2 runs (12 atoms): 179 to 240 s each on 16 vCPUs (AMD EPYC).", "a crystal's HSE06 single point in VASP, after one in r²SCAN+rVV10, 2 runs (12 atoms): 1,148 to 1,197 s each on 32 vCPUs (AMD EPYC)."]}